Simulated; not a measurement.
{"formula": "Sr2TiO(PO4)2", "space_group": "Cc", "property": "point defect", "of": {"defect": "interstitial Sr"}, "method": {"name": "HSE06 supercell at one k-point, with the atoms held where r²SCAN left them after a search in PBEsol, and corrected for its size", "program": "VASP 6.6.1, with our DFT code for the band gap and the permittivities, and pydefect 0.10.1 for the correction"}, "notes": ["Charges from +2 to 0 were calculated, in a supercell of 84 atoms whose images lie 9.8 Å apart. There, at one mean-value k-point, away from Γ, VASP relaxed six defect structures with PBEsol, and then, with r²SCAN, the best at each charge that the defect held. A relaxation stops, often at its first step in the second functional, once it is predicted to gain under 4 meV more in the first or 8 meV in the second, and that gain is counted. One that runs out of steps may have up to 50 meV left. The size correction (after Kumagai and Oba) uses a static permittivity of 12 to 22 by axis.", "Only its likeliest places were calculated, so a lower one may have been missed. Only the nearest neighbours are listed, so longer bonds may be left out.", "In such a compound of Ti, HSE06's gap may be too wide as well as too narrow, and the levels' depths err with it.", "The remaining notes are on the crystal's structure and ground state.", "In a wide-gap oxide of Ti, V, Nb, Ta, Mo or W, the gap in r²SCAN is typically 0 to 15% below the measured edge of absorption, by our tests."], "caution": "Some of these results are doubtful; see the notes after them.", "structure": {"cell": {"a": 7.376, "b": 15.866, "c": 6.767, "beta": 120.54}, "sites": [["Sr", "4a", -0.0018, 0.0444, -0.0021], ["Sr", "4a", 0, 0.3758, 0.5], ["Ti", "4a", 0.2342, 0.2474, 0.2357], ["P", "4a", -0.0007, 0.1626, 0.5003], ["P", "4a", -0.0006, 0.4236, 0.0001], ["O", "4a", 0.0017, 0.2075, 0.0037], ["O", "4a", 0.11, 0.1068, 0.7135], ["O", "4a", 0.1219, 0.3643, 0.214], ["O", "4a", 0.1563, 0.2224, 0.4769], ["O", "4a", 0.1628, 0.4769, 0.9858], ["O", "4a", 0.3371, 0.0233, 0.5168], ["O", "4a", 0.3433, 0.2771, 0.0221], ["O", "4a", 0.3774, 0.1349, 0.2853], ["O", "4a", 0.3889, 0.3935, 0.7876]], "relaxed_in": "r²SCAN", "starting_structure": "a calculated one from the Materials Project"}, "values": {"host_band_gap_eV": 4.54, "stable_charges": [2, 1, 0], "further_charges_may_be_stable": true, "transition_levels": [{"charges": "+2/+1", "above_valence_band_eV": 3.22, "below_conduction_band_eV": 1.31}, {"charges": "+1/0", "above_valence_band_eV": null, "below_conduction_band_eV": null}]}, "ground_state": {"method": "r²SCAN", "program": "our DFT code", "energy_above_hull_meV_per_atom": 0, "magnetic_order": "none"}, "notes_on_the_results": {"notes": ["VASP then ran HSE06 on two of the defect's structures and on the perfect cell, with the atoms held. Those are the states that were stable in r²SCAN or might become so, and the hybrid hasn't tested any other charge. The valence-band top is the perfect cell's highest level, moved by r²SCAN's step from its k-point to the true top, and the gap of 4.5 eV is HSE06's by our DFT code.", "As the Fermi level rises through the gap, the defect's charge goes from +2 to +1, then 0. (+2/+1) lies 3.22 eV above the valence-band top and 1.31 eV below the conduction-band bottom. (+1/0) isn't settled: at a charge of 0, a further electron may well be held like the one before it, but this method can't show by how much. It isn't known whether the defect can turn negative.", "Counting from the valence-band top, the study from r²SCAN's energies, in the same gap, has (+2/+1) at 3.16 eV; (+1/0) not settled. That study's energy at a charge of +1 isn't plain r²SCAN's, whose self-interaction tends to spread a carrier. The trapped electron's energy is taken from its orbital, as calculated in the same structure without that carrier.", "At a charge of +2, it has 6 O at 2.25 to 2.50 Å, and one Sr atom has moved 0.9 Å away from it. At a charge of +1, with one unpaired electron and 93% of the atoms' spin on one Ti, it has 6 O at 2.25 to 2.48 Å, and one Sr atom has moved 0.9 Å away from it.", "At a charge of +1, HSE06 leaves a force of 0.9 eV/Å, net of any in the perfect cell, on an atom, so that state might gain up to some tenths of an eV by relaxing. With self-interaction taken out, the study in r²SCAN traps an electron 1.38 eV from the conduction-band bottom, at a charge of +1. Methods can differ by half an eV or more on such a carrier, even on one structure."], "on_the_method": {"known_error": "This sort of defect wasn't checked systematically, but donors' levels deeper than 0.1 eV were 0.3 eV from measured ones on average, and anion vacancies' 0.5 eV."}}, "run_times": {"this_property": ["Our DFT code, r²SCAN single point (28 atoms, 36 k-points): 34 s on 4 vCPUs (Intel Xeon).", "Our DFT code, r²SCAN single point (28 atoms, 120 k-points): 10 s on 16 vCPUs (AMD EPYC).", "Our DFT code, HSE06 single point with band energies (28 atoms, 20 k-points, bands at 1 k-point): 56 s on 16 vCPUs (AMD EPYC).", "Our DFT code, r²SCAN single point with band energies (28 atoms, 60 k-points, bands at 4 k-points): 17 s on 16 vCPUs (Intel Xeon).", "Our DFT code, r²SCAN DFPT Γ-point phonons, permittivity and Born charges with their ground state (28 atoms, 36 k-points, further k-points of its own for the field's response): 4.5 min on 16 vCPUs (Intel Xeon).", "pydefect, finite-size charge corrections, 14 runs: 2 to 8 s each on 4 vCPUs (AMD EPYC), summing to 48 s.", "Its runs, timed or not, include those on the perfect crystal, and the semilocal search for the defect's structures."]}}